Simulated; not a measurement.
{"formula": "KO2", "space_group": "C2/c", "property": "effective masses", "method": {"name": "r²SCAN without spin–orbit coupling or phonons, as the bare bands' conductivity masses, averaged over each edge's carriers at 300 K", "program": "The DFT code and BoltzTraP2 26.3.1"}, "notes": ["A carrier's mass is the harmonic mean over directions.", "The distance to the next band is the least at one k-point, among the states within 0.1 eV of the edge.", "The moments are held in their order, which a real crystal may have lost at 300 K. Another order, even of nearly the same energy, can halve or double a heavy mass.", "Values are capped at 50 mₑ. A heavier mass is only rough, and the interpolation's noise can make it far too light.", "The remaining notes are on the crystal's structure and ground state.", "Where the moments lie on non-metals, the gap in r²SCAN can be far narrower than a hybrid functional's.", "r²SCAN can choose the wrong magnetic order, or give one to a crystal that really has none."], "caution": "Some of these results are doubtful; see the notes after them.", "values": {"electron_mass_mₑ": 25, "electron_masses_by_direction_mₑ": {"along b": 9.3, "at 16° from the normal to the bc plane": "over 50", "at 16° from c": "over 50"}, "electron_density_of_states_mass_mₑ": 28, "effective_density_of_conduction_states_at_300_K_per_cm3": 3.8e+21, "distance_to_the_next_conduction_band_of_its_spin_eV": 0.0, "hole_mass_mₑ": 34, "hole_masses_by_direction_mₑ": {"along b": 20, "at 11° from a": 34, "at 11° from the normal to the ab plane": "over 50"}, "hole_density_of_states_mass_mₑ": 28, "effective_density_of_valence_states_at_300_K_per_cm3": 3.8e+21, "distance_to_the_next_valence_band_of_its_spin_eV": 0.0}, "structure": {"cell": {"a": 9.471, "b": 4.127, "c": 7.445, "beta": 127.82}, "sites": [["K", "4c", 0.25, 0.25, 0], ["O", "8f", 0.0472, 0.1367, 0.5442]], "relaxed_in": "r²SCAN", "starting_structure": "a calculated one from the Materials Project"}, "ground_state": {"method": "r²SCAN", "program": "dft", "energy_above_hull_meV_per_atom": 56, "magnetic_order": "antiferromagnetic", "kind_of_order_is_decided_in_this_method": false}, "notes_on_the_results": {"notes": ["Electrons: 9.29 mₑ along b, 83 at 16° from the normal to the bc plane and 600 at 16° from c, with a harmonic mean of 24.7. Their density-of-states mass, with all bands and valleys, is 28.2 mₑ. At the edge's own wavevector, the next band of its spin lies 0.02 eV higher. Among the states within 0.1 eV of the edge, that vertical distance falls to zero.", "Holes: 20.2 mₑ along b, 33.7 at 11° from a and 100 at 11° from the normal to the ab plane, with a harmonic mean of 33.6. Their density-of-states mass, with all bands and valleys, is 28.2 mₑ. At the edge's own wavevector, the next band of its spin lies 0.04 eV lower. Among the states within 0.1 eV of the edge, that vertical distance falls to zero.", "The gap of these bands, 1.04 eV, is well under HSE06's, 2.79, so their edges may be other states than the real ones, or have other shapes.", "The magnetic cell is twice as large as the crystal's primitive cell. That folds the bands, so the next band can be the same one, brought from another wavevector.", "The remaining notes are on the crystal's structure and ground state.", "The crystal lies 56 meV per atom above another structure of this formula, one built by analogy with a form of NaO₂, in space group Immm.", "Another structure of this formula, a measured one (COD 2310803) in space group I4/mmm, lies 43 meV per atom below the crystal.", "The magnetic order is undecided, since the lowest states are too close to rank with confidence.", "The gap depends on the order: in r²SCAN and on the same k-points, another state, with a net moment of 1.0 μB per formula unit, has a gap that is 0.27 eV narrower."], "on_the_method": {"known_error": "We have no test on magnets or on bands as narrow as its electrons' and holes', whose masses depend strongly on the functional, and whose real carriers often hop as small polarons."}}, "run_times": {"this_property": ["r²SCAN single point with band energies, 5 runs (12 atoms, 160 k-points, spin-polarised): from 8 s (bands at 1 k-point) to 21 s (bands at 320 k-points) on 16 vCPUs (AMD EPYC), summing to 75 s.", "BoltzTraP2, band interpolation and Boltzmann transport (12 atoms, 12 bands, 221 irreducible k-points): 5 s on 4 vCPUs (AMD EPYC).", "Together these used 20 vCPU-minutes."]}}